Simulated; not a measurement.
{"formula": "SrPtGe2", "space_group": "R-3m", "property": "electric field gradients and quadrupole couplings", "method": {"name": "r²SCAN", "program": "dft", "known_error": "These runs use's own PAW data, which differ from the ground state's."}, "notes": ["The gradients are for atoms at rest. Vzz is the tensor's principal value of largest size. A coupling is the size of eQVzz/h, for the isotope's tabulated quadrupole moment Q (Stone, IAEA, INDC(NDS)-0833, 2021).", "Spin–orbit coupling is left out, which can move the gradients at and beside Pt. In our tests it moved some heavy elements' by next to nothing, and Bi's in Bi₂Se₃ by over half.", "We haven't compared a gradient at Pt with measurement, so the known error doesn't cover it."], "caution": "Some of these results are doubtful; see the notes after them.", "structure": {"cell": {"a": 4.231, "c": 16.907}, "sites": [["Sr", "3a", 0, 0, 0], ["Pt", "3b", 0, 0, 0.5], ["Ge", "6c", 0, 0, 0.2144]], "relaxed_in": "r²SCAN", "starting_structure": "a calculated one from the Alexandria database"}, "values": {"sites": {"Sr": {"Vzz_1e21_V_per_m2": 1.88, "asymmetry": 0.0, "isotope": "87Sr", "quadrupole_coupling_size_MHz": 13.9, "highest_NQR_line_MHz": 2.31}, "Pt": {"Vzz_1e21_V_per_m2": 16.8, "asymmetry": 0.0, "Vzz_axis": "along c"}, "Ge": {"Vzz_1e21_V_per_m2": 0.5, "asymmetry": 0.0, "isotope": "73Ge", "quadrupole_coupling_size_MHz": 2.36, "highest_NQR_line_MHz": 0.393}}}, "ground_state": {"method": "r²SCAN", "program": "dft", "energy_above_hull_meV_per_atom": 45, "magnetic_order": "none"}, "notes_on_the_results": {"notes": ["By Löwdin's projections in the DFT code, Pt's d orbitals hold 8.97 electrons, and dxy + dx²−y² − (dxz + dyz)/2 − dz² is −0.21, with z along the axis of Vzz. These counts move charge from anions to cations, so they compare only between sites with like neighbours, and to about 0.03 electron. A positive imbalance makes Vzz more positive, but uneven p orbitals, which aren't counted, often outweigh it.", "The gradient at Pt is what is left of large parts that cancel.", "At Sr and Ge, a coarser mesh of k-points may change the gradient by up to a quarter, or by 0.04 × 10²¹ V/m² where it is small.", "The remaining notes are on the crystal's structure and ground state.", "The crystal lies 45 meV per atom above another structure of this formula, one built by analogy with a form of SrNiGe₂, in space group Cmcm."]}, "run_times": {"this_property": ["r²SCAN single point with electric field gradients (4 atoms, 12,544 k-points): 2.5 min on 4 vCPUs (Intel Xeon).", "r²SCAN single point with electric field gradients on a coarser k-mesh as a check (4 atoms, 5,324 k-points): 68 s on 4 vCPUs (Intel Xeon).", "r²SCAN single point (4 atoms, 2,560 k-points): 39 s on 4 vCPUs (Intel Xeon).", "Together these used 17 vCPU-minutes."]}}